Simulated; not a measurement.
{"fragment": "WOF", "formula": "WOF", "face": "tetragonal WSi₂(112)", "about": "Part of a network of reactions for the thermal atomic layer deposition of WSi2 on itself. The slab was cut from the crystal at rev-vdW-DF2's lattice (a = 3.226, c = 7.858 Å), and is 8.4 Å thick, with its lowest 57% of atoms held and Si outermost. In rev-vdW-DF2 it had the lowest surface energy of 19 endings of 9 low-index faces that aren't polar, each in its smallest cell, at chemical potentials midway between those of the film's equilibria with its two neighbouring solids. In rev-vdW-DF2's tests of this slab with Cl, CO and an adatom, a finer k-mesh than the energies' moved an energy of adsorption by up to 0.005 eV (0.3%), a wider cell (where the site was the same) by 0.04 eV (2.4%), and more held layers by 0.09 eV (5.5%), where the percentages are of those energies' mean size. Its outer atoms shift off their symmetric places, in patterns that lie within 0.02 eV a cell of one another. The film is taken to be this form of the crystal, though it may grow in another, or be amorphous.", "method": "Plane-wave PAW DFT. rev-vdW-DF2 made the structures and vibrations, from starts that learned potentials proposed, and r²SCAN+rVV10, optB88-vdW and RPBE are single points on those structures. optB88-vdW is close kin to rev-vdW-DF2, so their agreement shows little, and RPBE has no dispersion, so it binds large fragments too weakly. A star marks what is adsorbed. Each fragment is alone in its cell on a clean face, where a film that grows is crowded and rough. Energies are electronic, with no zero-point energy unless they say so. The slab is W24Si60, with its lowest 48 atoms held, in a cell of 1.24 nm² by 25 Å, with a dipole correction. Its k-mesh is 2×2 shifted for structures and 3×3 for energies, which are extrapolated from a Gaussian smearing of 0.2 eV. Each energy had a search for lower electronic states. rev-vdW-DF2's also tested for a magnet, and the other methods have spin only where it found one. Free molecules and solids were relaxed in rev-vdW-DF2 too, in cells and meshes of their own, and each method has one cutoff for them and the slab. Atoms count as bonded within 1.22 times the sum of their covalent radii plus 0.1 Å, and hollows of different stacking aren't told apart. Wavenumbers are with the slab held still, so by the reduced mass the stretch of a bond to one of its atoms is too low, by up to about half where that atom is much the lighter.", "search": "The learned potential PET-MAD relaxed 112 starts, which were made by docking it at random sites. It then tried 64 changes to the lowest. Another learned potential relaxed 144 more starts. DFT relaxed 2 of the proposed structures.", "known_errors": ["Against 9 binding energies of H, O and small molecules on Ru, Rh and Ir, derived from measurements, the mean absolute error was 0.33 eV (29% of the mean size) in rev-vdW-DF2, 0.49 (43%) in r²SCAN+rVV10, 0.33 (29%) in optB88-vdW and 0.29 (25%) in RPBE. In rev-vdW-DF2, all of them were too strong. RPBE's error is mostly that of NH₃ and two alkanes, which it binds too weakly or not at all. In rev-vdW-DF2, 7 differences between them of over 0.2 eV (0.61 on average) were 25% off, and 100% had the right sign. So rev-vdW-DF2 missed our pass mark (0.2 eV and 25%, with differences under 50% off and 85% right in sign). Trends between faces are barely tested. No measured case had a halogen, a precursor or a large ligand, or was on Mo or a compound.", "In all 26 whole reactions that were checked against tabulated enthalpies (of metal halides, carbonyls and RuO₄), all four methods put the way from the gaseous precursor to the film too far uphill, by a mean 1.6 to 1.9 eV a molecule (47% to 57% of the mean size). Their spread doesn't show this error, and how it's shared among the steps is unknown.", "A random 75 early fragments were searched again, about three times as hard and from another seed. In rev-vdW-DF2 that found a state over 0.1 eV lower (3% of a mean formation energy) in 6 of them, by at most 0.8 eV. The larger ones among them had had about 50 to 65 starts on PET-MAD, where later ones have 112."], "first_starts_that_became_something_else_on_PET-MAD": {"WO* + F*": 16}, "adsorption_energy_eV": {"reaction": "WOF(g) → WOF*", "unpaired_electrons_in_the_gas": 3, "rev-vdW-DF2": -5.93, "r²SCAN+rVV10": -6.12, "optB88-vdW": -5.79, "RPBE": -4.93, "range": "1.19 eV, 21% of their mean size (0.33 eV without RPBE)", "signs": "agree"}, "formation_energy_eV": {"reaction": "W(solid) + HF(g) + H2O(g) → WOF* + 1.5 H2(g)", "rev-vdW-DF2": -1.82, "r²SCAN+rVV10": -2.01, "optB88-vdW": -2.0, "RPBE": -1.48, "range": "0.53 eV, 29% of their mean size (0.19 eV without RPBE)", "signs": "agree"}, "desorption": {"about": "Whole, by detailed balance with an ideal gas, assuming that every collision sticks with no barrier, on 15 sites a nm². It may react sooner. The adsorbate's atoms vibrate harmonically on a rigid slab, with imaginary modes and those under 50 cm⁻¹ raised to that, which understates the entropy of what is loosely bound.", "°C": [200, 300, 400], "rev-vdW-DF2_zero_point_change_on_adsorbing_eV": 0.05, "free_energy_of_adsorption_at_10_Pa_eV": {"rev-vdW-DF2": [-4.45, -4.15, -3.86], "r²SCAN+rVV10": [-4.63, -4.34, -4.04], "optB88-vdW": [-4.3, -4.01, -3.72], "RPBE": [-3.44, -3.14, -2.85]}, "log10_rate_constant_per_s": {"rev-vdW-DF2": [-43.6, -32.8, -25.2], "r²SCAN+rVV10": [-45.6, -34.4, -26.6], "optB88-vdW": [-42.1, -31.5, -24.2], "RPBE": [-32.9, -24.0, -17.7], "range": [12.7, 10.4, 8.9], "range_without_RPBE": [3.5, 2.9, 2.4]}}, "in_rev-vdW-DF2": {"bonded": "W to 5 Si and 2 W; O to 1 Si", "bonds_to_the_slab_Å": {"W1–Si(s)": [2.52, 2.56, 2.61, 2.66, 2.83], "W1–W(s)": [3.21, 3.33], "O3–Si(s)": [1.68]}, "own_bonds_Å": {"W1–F2": 1.89, "W1–O3": 1.95}, "bader_charge_e": -0.8, "bader_charges_e": {"W1": 1.16, "F2": -0.63, "O3": -1.33}, "work_function_eV": {"clean": 4.63, "with_it": 4.95}, "d_band_centre_of_the_bonded_atoms_when_clean_eV": -0.31, "largest_move_of_a_slab_atom_Å": 0.17, "wavenumbers_cm-1": "92 97 120 150 160 223 525 590 603", "structure_Å": "W1 0.00 0.00 0.82; F2 -0.09 0.94 2.46; O3 0.62 -1.73 1.48; Si(s) -0.06 0.03 -1.79; W(s) -0.84 2.50 -1.21; W(s) 2.38 -0.72 -1.21; Si(s) -1.65 -1.60 -0.51; Si(s) 1.53 1.63 -0.35; Si(s) -2.30 0.82 0.03; Si(s) 1.04 -2.51 0.05"}, "run_times": ["a search for a fragment's poses with the learned potential PET-MAD (87 atoms): 428 s on 16 vCPUs (AMD EPYC).", "relaxations with a learned potential, and not DFT (87 atoms): 9 s on one shared H100.", "rev-vdW-DF2 relaxation of a slab, 3 runs (84 to 87 atoms): 26 to 242 s each on 16 vCPUs (AMD EPYC).", "rev-vdW-DF2 single point on a slab, with a search for lower electronic states, 3 runs (84 to 87 atoms): 16 to 258 s each on 16 vCPUs (AMD EPYC).", "r²SCAN+rVV10 single point on a slab, with a search for lower electronic states, 2 runs (84 to 87 atoms): 82 to 196 s each on 16 vCPUs (AMD EPYC).", "optB88-vdW single point on a slab, with a search for lower electronic states, 2 runs (84 to 87 atoms): 29 to 71 s each on 16 vCPUs (AMD EPYC).", "RPBE single point on a slab, with a search for lower electronic states, 2 runs (84 to 87 atoms): 19 to 34 s each on 16 vCPUs (AMD EPYC).", "rev-vdW-DF2 force constants of an adsorbate by finite differences in the DFT code (87 atoms): 283 s on 16 vCPUs (AMD EPYC)."]}